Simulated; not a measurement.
{"formula": "FrPbF5", "space_group": "Imma", "property": "relaxed structure and formation energy", "method": {"name": "r²SCAN", "program": "dft", "known_error": "On oxides and halides in our tests, it missed measured formation enthalpies by 0.07 eV per atom and volumes by 1% on average."}, "notes": ["The values with spin–orbit coupling rest on a further run, with no atom moved. All the others leave it out. In our tests on four compounds of Pb, formation energies lay 0.12 eV per atom below measured enthalpies on average without the coupling, and 0.03 below with it.", "The hull is built from a list of measured and predicted phases of these elements, in the same method. Most of those were relaxed by a learned potential and then loosely by DFT, which in a few left the potential's cell as it was.", "A label such as F1 counts that element's sites, in the structure's order.", "The formation energy is relative to bcc Fr (a calculated form, as the solid has never been made), fcc Pb and F₂ molecules.", "Nearly all the compounds of Fr from which the hull is built are copies of like elements' compounds, so a missing competing phase is likelier than usual.", "Francium has no stable isotope, so this crystal is radioactive.", "The gap of a halide in r²SCAN is typically 25 to 35% too narrow, by our tests.", "With spin–orbit coupling a gap in r²SCAN is usually too narrow, so it needn't be nearer the real one than the gap without."], "structure": {"cell": {"a": 8.531, "b": 8.691, "c": 8.57}, "sites": [["Fr", "4e", 0, 0.25, 0.7217], ["Pb", "4c", 0.25, 0.25, 0.25], ["F", "4e", 0, 0.25, 0.3089], ["F", "8g", 0.25, 0.0155, 0.25], ["F", "8i", 0.2068, 0.25, 0.0165]], "relaxed_in": "r²SCAN", "before_relaxation": {"source": "a guess, made by putting other elements into another crystal's structure, with its cell estimated from like compounds, by learned potentials and a fit to DFT's volumes", "space_group": "C2/c", "cell": {"a": 10.964, "b": 8.292, "c": 8.755, "beta": 114.59}, "sites": [["Fr", "4e", 0, 0.4739, 0.25], ["Pb", "4a", 0, 0, 0], ["F", "4e", 0, 0.0454, 0.25], ["F", "8f", 0.0006, 0.2494, 0.9714], ["F", "8f", 0.2054, 0.0033, 0.6072]]}}, "values": {"formation_energy_eV_per_atom": -2.42, "energy_above_hull_meV_per_atom": 0, "band_gap_eV": 3.59, "gap_is_direct": true, "least_direct_gap_eV": 3.59, "density_g_per_cm3": 5.49, "volume_Å3_per_atom": 22.69, "magnetic_order": "none", "formation_energy_with_spin_orbit_eV_per_atom": -2.379, "band_gap_with_spin_orbit_eV": 3.36, "least_direct_gap_with_spin_orbit_eV": 3.36, "dimensions_of_bonding": 3, "is_polar": false, "nearest_neighbours_Å": {"Pb–F": 2.03, "Fr–F": 3.08}, "neighbours": {"Fr": "9 F at 3.08 to 3.54 Å", "Pb": "6 F (2 at 2.03, 2 at 2.04 and 2 at 2.19 Å) [PbF₆ octahedron]", "F1": "2 Pb at 2.19 Å (153° apart) and 1 Fr at 3.54 Å", "F2": "1 Pb at 2.04 Å and 2 Fr at 3.15 Å", "F3": "1 Pb at 2.03 Å and 2 Fr at 3.08 and 3.23 Å"}, "lowest_mixture_of_other_formulas": [{"formula": "Fr2PbF6", "space_group": "P-3m1", "share_of_atoms": 0.643, "formation_energy_eV_per_atom": -2.618, "structure_is_by_analogy": true}, {"formula": "PbF4", "space_group": "I4_1/amd", "share_of_atoms": 0.357, "formation_energy_eV_per_atom": -2.059, "structure_is_from": "OQMD"}], "energy_above_that_mixture_meV_per_atom": -2}, "notes_on_the_results": {"notes": ["DFT reaches this structure both by itself and after a learned potential has taken the relaxation's first steps. No distortion of lower symmetry was looked for, except any that an order of spins or orbitals brings, so the crystal may be unstable against one.", "The crystal's relaxation began in space group C2/c with 14 atoms in the primitive cell, and ended within 0.03 Å of the higher symmetry of space group Imma.", "Through its 6 F, Pb shares corners with 2 Pb (Pb–F–Pb 153°). That count leaves out Fr.", "The PbF₄ in the mixture lies 20 meV per atom below a measured form, which is in space group I4/mmm (COD 1528583).", "Another structure of this formula, one built by analogy with a form of CsPbF₅, in space group C2/c, lies 24 meV per atom above the crystal.", "No moments survive from a start with parallel spins.", "The band gap is direct, at Γ."]}, "run_times": {"relaxation_and_ground_state": ["The learned potential PET-MAD, first guess at the structure, which DFT may not use (14 atoms): 17 s on 4 vCPUs (AMD EPYC).", "r²SCAN single point, 3 runs (14 atoms): from 19 s (24 k-points) to 2.3 min (32 k-points, spin-polarised) on 4 vCPUs (Intel Xeon), summing to 4.0 min.", "r²SCAN relaxation, 3 runs (14 atoms): from 27 s (108 k-points, 2 steps) to 2.6 min (32 k-points, 25 steps) on 16 vCPUs (Intel Xeon), summing to 4.5 min.", "r²SCAN relaxation, 2 runs (14 atoms, 4 steps): 65 s (3×3×3 k-mesh) and 70 s (18 k-points) on 4 vCPUs (Intel Xeon).", "r²SCAN single point with band energies (14 atoms, 3×3×3 k-mesh, bands at 75 k-points): 19 s on 16 vCPUs (Intel Xeon).", "r²SCAN single point with band energies (14 atoms, 3×3×3 k-mesh, bands at 5 k-points): 33 s on 4 vCPUs (Intel Xeon).", "r²SCAN+SOC single point with band energies, 2 runs (14 atoms, 24 k-points): 54 s (bands at 11 k-points) and 7.0 min (with a search for the band edges over many further k-points) on 16 vCPUs (Intel Xeon).", "Together these used 3.9 vCPU-hours."]}}